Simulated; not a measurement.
{"formula": "Rb5LiO2Te", "space_group": "P4/mmm", "property": "point defect", "of": {"defect": "Li on Rb's site", "site": ["Rb", "4i", 0, 0.5, 0.2624]}, "method": {"name": "r²SCAN+rVV10 supercell at one k-point, searched from several starting structures in PBEsol, relaxed in VASP, given its energies by single points in our DFT code, corrected for its size, and set against HSE06's band edges", "program": "VASP 6.6.1 for the supercells' structures, with our DFT code for their energies, our DFT code for the band edges and the permittivity, and pydefect 0.10.1 for the correction", "known_error": "This sort of defect wasn't checked systematically, but donors' levels deeper than 0.1 eV were 0.4 eV from measured ones on average, and anion vacancies' 0.6 eV; formation energies were 0.5 eV off for Schottky and Frenkel pairs, nearly all in halides, and a like calculation of neutral oxygen vacancies was 0.8 eV off. All those tests but the oxygen vacancies' had VASP's energies for the supercells, and not our DFT code's. The cells weren't relaxed again in our DFT code, which would usually change the energies only slightly."}, "notes": ["Charges from +2 to −2 were calculated, in a supercell of 54 atoms whose images lie 12.3 Å apart. There, at one mean-value k-point, away from Γ, VASP relaxed 14 defect structures with PBEsol, and then, with r²SCAN+rVV10, the best at each charge that the defect held. A relaxation stops, often at its first step in the second functional, once it is predicted to gain under 4 meV more in the first or 8 meV in the second, and that gain is counted. One that runs out of steps may have up to 50 meV left. The size correction (after Kumagai and Oba) uses a static permittivity of 7.4 to 7.7 by axis. Of two sites it is on the one that is lowest at a charge of 0, by 0.69 eV in PBEsol. Its other charges were started only there, and on another site its levels may differ.", "O₂ is taken as no richer than at 1000 K and 1 bar, and all else is at 0 K.", "An electron that might trap itself beside it wasn't sought. Only the nearest neighbours are listed, so longer bonds may be left out.", "The remaining notes are on the crystal's structure and ground state.", "Without spin–orbit coupling, a narrow gap in r²SCAN+rVV10 of a compound of Sb, Te, Hg or Tl can be too wide as well as too narrow."], "caution": "Some of these results are doubtful; see the notes after them.", "structure": {"cell": {"a": 5.541, "c": 9.422}, "sites": [["Rb", "1a", 0, 0, 0], ["Rb", "4i", 0, 0.5, 0.2624], ["Li", "1b", 0, 0, 0.5], ["O", "2g", 0, 0, 0.3127], ["Te", "1c", 0.5, 0.5, 0]], "relaxed_in": "r²SCAN+rVV10", "starting_structure": "a calculated one from the Alexandria database"}, "values": {"host_band_gap_eV": 1.95, "stable_charges": [0], "transition_levels": [], "formation_energy_with_fermi_level_at_valence_band_top_eV": {"0": 1.05}, "formation_energy_with_fermi_level_in_mid_gap_eV": 1.05, "growth_for_these_energies": {"favours_the_defect": "most", "chemical_potentials_from_elements_at_0_K_eV": {"Li": -1.34, "Rb": 0.0}, "in_equilibrium_with": ["the phases into which the crystal would decompose, in its place", "solid Rb₂O from the Materials Project", "solid RbLiO (structure by analogy)"]}}, "ground_state": {"method": "r²SCAN+rVV10", "program": "our DFT code", "energy_above_hull_meV_per_atom": 41, "magnetic_order": "none"}, "notes_on_the_results": {"notes": ["Aligned by the mean electrostatic potential, HSE06's valence-band top lies 0.60 eV below r²SCAN+rVV10's, and its conduction-band bottom 0.41 eV above r²SCAN+rVV10's, whose gap is 0.94 eV with the supercell's settings. These values leave out spin–orbit coupling, which hardly changes the ground state's gap. Unless it is said below, a deep level stays put while those edges move, so its depth changes by that edge's shift.", "The formation energies and levels are from single points in our DFT code with r²SCAN+rVV10, at the same k-point, on the structures that VASP relaxed: the perfect cell's and the defect's at a charge of 0, and also as the trapped hole distorts it. The elements' energies are our DFT code's too, as the chemical potentials are. The structures, the spins, the orbitals that decide which states count and the relaxation that follows a capture are VASP's. So are r²SCAN's own gap and band edges above, and the energy by which the perfect crystal traps a carrier, which therefore compares only roughly with the energies here.", "At a charge of 0, it has 2 O at 1.86 Å, where Rb had 2 O at 2.81 Å and 2 Te at 3.71 Å (of which 2 Te are now 4.09 Å away), and lies 0.3 Å off the site, and 2 O atoms have moved 0.9 Å towards the defect's site. At a charge of +1 the defect has the localised hole. It is shared by two O, which close from 5.52 to 5.36 Å and hold 34% and 31% of its orbital.", "These energies put the crystal 41 meV per atom above its competing phases of other formulas, so it is taken as level with them, which narrows the chemical potentials' range or fixes them.", "The following capture's numbers are only for information, and aren't settled, since the energy of one of its two charges isn't. At a charge of +1 the defect can capture an electron from the conduction-band bottom, which frees 1.65 eV. The atoms then move, by 2.6 amu^½ Å in mass-weighted distance, and give 0.34 eV to phonons, so the emission peaks at 1.31 eV. Of that relaxation, 0.22 eV is the correction for the cell's size, mostly for the ions' polarisation beyond it. The motion and its forces are only those within the cell. By the forces that set off that motion, the phonons' mean energy is 36 meV, and so the Huang–Rhys factor is 9.6. That makes the band 0.26 eV wide at half its height in the cold, and 0.34 eV at 300 K. The two states' parabolas cross 1.2 eV up, which is the classical barrier to capture without light. Any error in HSE06's gap passes into these energies.", "A hole traps itself beside it by 0.28 eV, and in the perfect crystal by perhaps 0.21 eV, both by VASP, so the defect hardly binds it, and the energy and levels at a charge of +1 aren't counted.", "These numbers aren't settled, and are only for information. With the Fermi level at the valence-band top, the formation energy came out at 0.75 eV at a charge of +1. A localised carrier's energy is from an orbital of the distorted cell without it, and moves with its band edge from r²SCAN to HSE06. Counted from the valence-band top, the runs put the level (+1/0) at 0.30 eV."]}, "run_times": {"this_property": ["Our DFT code, r²SCAN single point, 2 runs (9 atoms): 4 s (36 k-points) and 12 s (128 k-points) on 4 vCPUs.", "Our DFT code, r²SCAN single point with band energies, 3 runs (9 atoms): from 4 s (36 k-points, bands at 13 k-points) to 14 s (64 k-points, bands at 4 k-points) on 4 vCPUs, summing to 32 s.", "Our DFT code, HSE06 single point with band energies (9 atoms, 75 k-points, bands at 1 k-point): 70 s on 16 vCPUs (Intel Xeon).", "Our DFT code, r²SCAN DFPT Γ-point phonons, permittivity and Born charges with their ground state (9 atoms, 72 k-points, further k-points of its own for the field's response): 58 s on 16 vCPUs (AMD EPYC).", "pydefect, finite-size charge corrections, 15 runs: 2 to 6 s each on 4 vCPUs (AMD EPYC), summing to 41 s.", "Our DFT code, r²SCAN+rVV10 single point, 3 runs (54 atoms, 1 k-point): 38 to 67 s each on 4 vCPUs (Intel Xeon), summing to 2.5 min.", "Our DFT code, r²SCAN+rVV10 single point with band energies, 2 runs (9 atoms, 64 k-points): 14 s (bands at 16 k-points) and 22 s (bands at 4 k-points) on 4 vCPUs (Intel Xeon).", "Its runs, timed or not, include those on the perfect crystal, and any on an element, but not those behind its hull of competing phases."]}}